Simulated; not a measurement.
{"formula": "Na3Nd3ZrSe8", "space_group": "R-3m", "property": "relaxed structure and formation energy", "method": {"name": "r²SCAN+rVV10", "program": "our DFT code"}, "notes": ["A learned potential took the relaxation's first steps, and DFT finished it. No distortion of lower symmetry was looked for, except any that an order of spins or orbitals brings, so the crystal may be unstable against one.", "The hull is built from a list of measured and predicted phases of these elements, in the same method. Most of those were relaxed by a learned potential and then loosely by DFT, which in a few left the potential's cell as it was.", "A label such as Se1 counts that element's sites, in the structure's order.", "Our list of phases has no other structure of this formula, so none was compared.", "Nd is calculated as trivalent, with its 4f electrons held in the core, so their moment and levels are left out. Its PAW file is pslibrary's, regenerated with an added f projector that was set by agreement with VASP.", "Holding 4f in the core leaves false steps in formation energy from one lanthanide to the next. The energy above the hull mostly cancels these steps. A frozen 4f shell overstates the lanthanides' contraction. In our r²SCAN tests against measured cells, insulators' volumes were typically 2% too large with Pr or Nd and 1 to 2% too small with Dy to Tm, against 0.5% too large with Y, La or Lu.", "The gap in r²SCAN+rVV10 is typically 20 to 30% too narrow, by our tests."], "values": {"formation_energy_eV_per_atom": -1.862, "energy_above_hull_meV_per_atom": 26, "band_gap_eV": 1.67, "gap_is_direct": true, "least_direct_gap_eV": 1.67, "density_g_per_cm3": 4.89, "volume_Å3_per_atom": 27.72, "magnetic_order_without_4f_moments": "none", "dimensions_of_bonding": 3, "is_polar": false, "nearest_neighbours_Å": {"Zr–Se": 2.74, "Nd–Se": 2.93, "Na–Se": 2.99}, "neighbours": {"Na": "6 Se at 2.99 Å [NaSe₆ octahedron, angles 81 to 99°]", "Nd": "6 Se (2 at 2.93 and 4 at 2.95 Å) [NdSe₆ octahedron, angles 82 to 98°]", "Zr": "6 Se at 2.74 Å [ZrSe₆ octahedron]", "Se1": "3 Nd at 2.93 Å and 3 Na at 2.99 Å", "Se2": "1 Zr at 2.74 Å, 2 Nd at 2.95 Å and 2 Na at 2.99 Å"}, "lowest_mixture_of_other_formulas": [{"formula": "NaNdSe2", "space_group": "R-3m", "share_of_atoms": 0.533, "formation_energy_eV_per_atom": -1.959, "structure_is_from": "the Materials Project"}, {"formula": "Nd2ZrSe5", "space_group": "Pnma", "share_of_atoms": 0.267, "formation_energy_eV_per_atom": -2.007, "structure_is_from": "the Materials Project"}, {"formula": "Na2ZrSe3", "space_group": "C2/m", "share_of_atoms": 0.2, "formation_energy_eV_per_atom": -1.544, "structure_is_from": "the Materials Project"}], "energy_above_that_mixture_meV_per_atom": 26}, "structure": {"cell": {"a": 8.35, "c": 20.664}, "sites": [["Na", "9d", 0.5, 0, 0.5], ["Nd", "9e", 0.5, 0, 0], ["Zr", "3a", 0, 0, 0], ["Se", "6c", 0, 0, 0.2525], ["Se", "18h", 0.155, 0.845, 0.0759]], "relaxed_in": "r²SCAN+rVV10", "before_relaxation": {"source": "a calculated one from the Alexandria database", "space_group": "R-3m", "cell": {"a": 8.407, "c": 21.248}, "sites": [["Na", "9d", 0.5, 0, 0.5], ["Nd", "9e", 0.5, 0, 0], ["Zr", "3a", 0, 0, 0], ["Se", "6c", 0, 0, 0.2541], ["Se", "18h", 0.1549, 0.8451, 0.0743]]}}, "notes_on_the_results": {"notes": ["Through its 6 Se, Na shares edges with 4 Na, 4 Nd and 2 Zr, and corners with 6 Nd. Through its 6 Se, Nd shares edges with 4 Na, 4 Nd and 2 Zr, and corners with 6 Na. Through its 6 Se, Zr shares edges with 6 Na and 6 Nd.", "The formation energy is relative to bcc Na, double hcp Nd, ω-Zr (lower in r²SCAN+rVV10 than its usual form) and trigonal Se.", "No moments survive from a start with parallel spins.", "The band gap is direct, at Γ."], "on_the_method": {"known_error": "On compounds with a large volume per atom in our tests, it missed measured formation enthalpies by 0.06 eV per atom and volumes by 1.7% on average. Its competing phases and elements may have used any of our builds. Put on one zero, their energies agreed within 0.13 meV per atom in nine of ten, but about one magnetic run in fifty ended in another state."}}, "run_times": {"relaxation_and_ground_state": ["The learned potential PET-OMat, first guess at the structure, which DFT may not use (15 atoms): 7 s on 4 vCPUs (Intel Xeon).", "Our DFT code, r²SCAN+rVV10 single point, 2 runs (15 atoms): 27 s (3×3×3 k-mesh, spin-polarised) and 57 s (98 k-points) on 4 vCPUs (Intel Xeon).", "Our DFT code, r²SCAN+rVV10 relaxation (15 atoms, 3×3×3 k-mesh, 6 steps): 16 s on 16 vCPUs (Intel Xeon).", "Our DFT code, r²SCAN+rVV10 single point with band energies (15 atoms, 3×3×3 k-mesh, bands at 35 k-points): 14 s on 16 vCPUs (Intel Xeon).", "Our DFT code, r²SCAN+rVV10 single point with band energies (15 atoms, 3×3×3 k-mesh, bands at 3 k-points): 21 s on 4 vCPUs (Intel Xeon).", "Together these used 15 vCPU-minutes."]}}